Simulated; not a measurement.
{"title": "A matched pair for the selective deposition of Ru: Ru(tmm)(CO)₃, with SiMe₂(C₂H₄CF₃)(NMe₂) as the inhibitor, on TiN(100) and on SiO₂", "precursor": "Ru(tmm)(CO)₃ [tricarbonyl(trimethylenemethane)ruthenium]", "inhibitor": "SiMe₂(C₂H₄CF₃)(NMe₂) [(dimethylamino)dimethyl(3,3,3-trifluoropropyl)silane]", "series": ["Selective deposition: Ru(tmm)(CO)₃ [tricarbonyl(trimethylenemethane)ruthenium], after each inhibitor, on two surfaces. The first is bare TiN(100), and the second is amorphous SiO₂ with 4.1 OH per nm²"], "method": "Plane-wave PAW DFT, on periodic slabs. Learned potentials quenched any glass and proposed the poses and paths, and r²SCAN+rVV10 refined the lowest, so it gives the structures, bond lengths and charges. The other functionals' energies are single points on those structures, with hybrids only where the slab has a gap. A lower pose or path may exist, and only a few sorts of first reaction were searched. On a layer those were up to three sorts at what is left of the surface, and one attack on the inhibitor.", "known_errors": "Such calculations failed our test of whether they predict a measured selectivity. A kinetic rule, which we fixed beforehand, turned their energies into a call of growth on one surface, on the other, or with no selectivity. It was right for 22 of 50 published cases (44%), where always saying “no selectivity” is right for 25. Of the 25 selective cases it got 6 and had 3 backwards, and it called 9 of the other 25 selective. Where all the functionals agreed it was right for 19 of 38. On 24 further cases it got 11, as does that same guess. This tests the slabs, the energies and that rule together, and says nothing of any one energy's accuracy. The simpler comparisons of rates that are given here weren't tested themselves, and neither they nor the methods' agreement should be read as a forecast of whether or where a film grows. Each surface is one small, ideal patch, which is taken to stay as it is. A rate is that of the most reactive site that was found, however scarce, so a face with few such sites can seem as reactive as one with many. Steps, grain boundaries, dirt, later reactions, the precursor's decomposition in the gas and the growth of nuclei are left out, so a ratio of first steps' rates isn't a film's selectivity. This method's transition states missed our check against measurements: r²SCAN+rVV10 put 18 of 19, mostly of small molecules on silicon and metals, lower against the gas than experiments do, and was off by 0.38 eV on average (76% of their mean size, or 3.7 decades in a rate at 250 °C), and rev-vdW-DF2 by 0.30 eV (59%). A second check judged r²SCAN+rVV10's mean errors by pass marks that we fixed beforehand. Its measurements are mostly of small molecules, and its desorptions mostly of weakly bound ones, near 200 K. The 55 free-energy barriers to desorption from metals were 22% off, mostly too high, which passes, but is no better than guessing one value for all (rev-vdW-DF2 was 30% off, mostly too low, and misses). Without Au and Ag r²SCAN+rVV10's error is 32%, which would miss. The 31 on bare oxides and graphite were 18% off, which passes (rev-vdW-DF2 was 29% off, and misses). The 20 prefactors of desorption were 1.5 decades off, mostly too high, which only just passes, but is no better than guessing one value for all. The 16 free-energy barriers to a first reaction on metals were 26% off, mostly too low, which misses (rev-vdW-DF2 was 26% off, mostly too low, and misses). The 14 free-energy barriers to a layer's decomposition on metals were 51% off, mostly too high, which misses, and is no better than guessing one value for all (rev-vdW-DF2 was 50% off, and misses). The worst was four times too high, in a perfect layer that left its fragments no free site, and 3 more layers gave no value. The 10 chances that a precursor reacts at a collision were 4.2 decades off, too high in 8, which misses, and is no better than guessing one value for all (rev-vdW-DF2 was 4.0 decades off, too high in 8, and misses). About half of those references are our estimates from the dose that saturates a face, whereas the calculation is for its best site. The 12 chances that H₂ or CH₄ reacts at a collision with a metal were 1.6 decades off, too high in 12, which passes (rev-vdW-DF2 was 1.0 decades off, too high in 10, and passes). The 43 full layers' densities were 27% off, which misses. On metals the outcome was right for 42 of 43 molecules that react on heating, and 18 of 27 that leave whole, which misses. Another 5 of its slowest cases hadn't ended. No rate was checked for a precursor of Mo, Ru or Hf, on a native oxide, or for any precursor on a layer. The SiO₂ slab isn't in its lowest form. The values here count from the slab as it was prepared, unless they say otherwise.", "definitions": "Energies are electronic ones, in eV, with no zero-point term. A binding energy, a top and a reaction energy count from the surface and the molecule apart, and are negative where they lie lower. A reaction's top is its highest saddle, or what stands in for one, and its products may lie higher still. Its barrier is that top above the whole molecule's bound state, as it's given. No barrier was searched between that state and the gas or a path's start, so the desorption barrier is taken as the binding's size. A reaction's values are those of the site where its path was followed, and its product may lie lower at another. A table of the fastest reaction's rates takes each method's own fastest at each temperature. But on a layer each reaction's way in from the gas was followed too, and gives the top where it's the harder step. A layer's loss counts from the intact layer, with any co-reactant apart. It's that of one of the better-held molecules, so a weaker one may go sooner, and the last ones later. A method that has no value for it is given r²SCAN+rVV10's in the fates. Those and the uptakes are a freshly dosed layer's, before any co-reactant. A star marks what is bound to the surface, and ·H a molecule or ligand that has taken up a hydrogen.", "rates": {"about": "Rates are by transition-state theory, from each named method's energies on r²SCAN+rVV10's structures, with a value for each temperature. The spread is the range of the methods' logarithms. rev-vdW-DF2 and optB88-vdW are close kin, so their agreement shows little. Gases are ideal, with their translation, rigid rotation, symmetry number and spin. Calculated vibrations are r²SCAN+rVV10's harmonic ones, of the whole molecule and of the surface's light atoms that it engages. A small imaginary one counts as real, and any under 50 cm⁻¹ is raised to that. Estimated vibrations come from a rule of ours, which turns a gas's rigid motions into soft vibrations and is fitted to calculated ones, so their prefactors are only typical ones. On 919 calculated states, most of them outside that fit, it misses the free energy's thermal part by 12% on average (about 13-fold in a rate at 280 °C), and by far more with bulky ligands, so it's shifted to match a like calculated state where there is one. For a bulky precursor that is bonded or reacting on an insulator's layer, that shift instead comes from fits of ours to how tightly its structure is held, made on about 4,000 calculated states. With each face left out in turn, they miss those states' thermal part by 5% on average (about threefold in a rate at 250 °C). They're less sure in the most crowded states, and at a top that is no saddle. Every site is taken to cover 0.2 nm², to match the calculated one, to ignore its neighbours and to trap each molecule that strikes it while it's empty. Desorption follows from that by detailed balance. “At once” marks a constant over kT/h, about 10¹³ s⁻¹, where this theory fails and no spread is given. A reaction's rate is how fast an unreacted site is converted for good, if that were its only reaction. A product can fall back until its by-product leaves, or until a further step uses it up, which is assumed to take a second. Only the time that a site spends unreacted is counted, so a rate can exceed that step's. A layer's group that leaves as a molecule counts as lost only once it's in the gas. An H atom that splits off an arriving molecule on a metal is assumed not to return. The rate includes the wait for a molecule, so it can't exceed the collisions, and methods that all reach that limit may still differ on the barrier. Tunnelling, other conformers and a weakly bound molecule's free gliding are left out, so the spread isn't the whole error. These are single steps on an ideal face, and not rates of growth.", "celsius": [150, 250, 350], "pressures_Pa": {"precursor": 10, "inhibitor": 100}}, "surfaces": {"TiN(100)": {"is": "bare TiN(100)", "work_function_eV": {"r²SCAN+rVV10": 2.79}}, "SiO₂": {"is": "amorphous SiO₂ with 4.1 OH per nm²", "note": "This is one patch of 1.5 nm² of one glass, whose sites differ from each other and from other patches'. It has strained small rings, and hollows about 5 Å deep.", "its_form_here": "These are the values of another form of the surface, 0.02 eV below the prepared one in r²SCAN+rVV10, to which it relaxed once a molecule was taken off.", "slab's_band_edges_from_the_vacuum_eV": {"r²SCAN+rVV10": {"highest_filled": -7.92, "lowest_empty": -1.73}, "HSE06-D3(BJ)": {"highest_filled": -8.86, "lowest_empty": -1.55}}}}, "precursor_on_the_clean_surfaces": {"TiN(100)": {"cell": "1.16 nm², 104 atoms before the gas, 3×3 k-points and 540 eV", "whole_molecule": {"held_by": "2 bonds between its C and the face's Ti and 3 bonds between its O and the face's Ti", "shortest_distances_Å": {"its C to the face's Ti": 2.13, "its O to the face's Ti": 2.13}, "its_most_stretched_bond": "C–O, by 8%", "bader_charge_of_the_bound_molecule_e": -1.15, "binding_energy_eV": {"r²SCAN+rVV10": -1.53, "rev-vdW-DF2": -1.04, "optB88-vdW": -1.26, "spread": "0.49 eV (32%)"}, "vibrations": "calculated", "desorption": {"log10_prefactor_per_second_at_250_C": 19.3, "log10_rate_constant_per_second": {"r²SCAN+rVV10": [1.7, 5.1, 7.4], "rev-vdW-DF2": [7.6, 9.9, 11.4], "optB88-vdW": [5.0, 7.8, 9.6], "spread": [5.9, 4.8, 4.0]}}}, "fastest_reaction_by_r²SCAN+rVV10_at_250_C": {"equation": "Ru(tmm)(CO)₃ → Ru(tmm)(CO)₂* + CO*", "doubts": ["Some of these results are doubtful; see the notes after them."], "sort": "scission of its Ru–CO bond", "lengths_at_its_top_Å": {"Ru–C, parting": 2.74}, "bader_charge_of_the_gas's_atoms_at_its_end_e": -1.15, "reaction_energy_eV": {"r²SCAN+rVV10": -1.75, "rev-vdW-DF2": -1.32, "optB88-vdW": -1.57, "spread": "0.43 eV (25%)"}, "vibrations": "calculated", "log10_prefactor_per_second_at_250_C": 13.1, "notes_on_the_results": {"doubts": ["By r²SCAN+rVV10 at 250 °C its product mostly falls back, so its rate rests on the assumed further step, and would be higher if that is quicker, as when its parts move apart on the metal or one of them desorbs.", "Its reaction energy is that of a lower form of the product, to which no way was calculated."]}}, "other_reactions": [{"equation": "Ru(tmm)(CO)₃ → RuC₇H₆O₃*, with new covalent bonds", "r²SCAN+rVV10": {"reaction_energy_eV": -1.32}, "notes_on_the_results": {"doubts": ["At 250 °C its product mostly falls back."]}}, {"equation": "Ru(tmm)(CO)₃ → C₇H₅O₃Ru* + H*, by C–H scission, with the H going to the face's N", "r²SCAN+rVV10": {"reaction_energy_eV": 0.11}, "notes_on_the_results": {"doubts": ["At 250 °C its product mostly falls back."]}}]}, "SiO₂": {"whole_molecule": {"held_by": "1 hydrogen bond between its O and the face's H", "shortest_distances_Å": {"its O to the face's H": 2.04}, "bader_charge_of_the_bound_molecule_e": 0.04, "binding_energy_eV": {"r²SCAN+rVV10": -0.86, "rev-vdW-DF2": -0.73, "optB88-vdW": -1.06, "HSE06-D3(BJ)": -0.93, "ωB97M-V": -0.89, "spread": "0.33 eV (38%)"}, "vibrations": "calculated", "desorption": {"log10_prefactor_per_second_at_250_C": 17.6, "log10_rate_constant_per_second": {"r²SCAN+rVV10": [8.8, 10.5, 11.6], "rev-vdW-DF2": [10.3, 11.7, 12.7], "optB88-vdW": [6.3, 8.5, 9.9], "HSE06-D3(BJ)": [7.9, 9.8, 11.0], "ωB97M-V": [8.4, 10.2, 11.4], "spread": [4.0, 3.2, 2.8]}}}, "fastest_reaction_by_r²SCAN+rVV10_at_250_C": {"equation": "O–H* + Ru(tmm)(CO)₃ → O–Ru(CO)₃(tmm·H)*", "doubts": ["Some of these results are doubtful; see the notes after them."], "sort": "addition of the face's O–H to its tmm ligand and its Ru", "lengths_at_its_top_Å": {"O–H, parting": 1.51, "H–C, forming": 1.3, "Ru–O, forming": 3.41}, "bader_charge_of_the_gas's_atoms_at_its_end_e": 0.73, "reaction_energy_eV": {"r²SCAN+rVV10": -1.23, "rev-vdW-DF2": -1.05, "optB88-vdW": -1.39, "HSE06-D3(BJ)": -1.19, "ωB97M-V": -1.33, "spread": "0.34 eV (28%)"}, "vibrations": "calculated", "log10_prefactor_per_second_at_250_C": 12.0, "notes_on_the_results": {"doubts": ["By r²SCAN+rVV10 at 250 °C its product mostly falls back, so its rate rests on the assumed further step, and would be higher if that is quicker.", "Its reaction energy is that of a lower form of the product, to which no way was calculated."]}}, "other_reactions": [{"equation": "Ru(tmm)(CO)₃ → Ru(tmm)(CO)₂* + CO", "doubts": ["Some of these results are doubtful; see the notes after them."], "r²SCAN+rVV10": {"reaction_energy_with_the_by_product_in_the_gas_eV": 0.93}, "notes_on_the_results": {"doubts": ["Its saddle is very loose, or another motion's."]}}]}}, "inhibitor_on_the_clean_surfaces": {"TiN(100)": {"cell": "1.16 nm², 104 atoms before the gas, 3×3 k-points and 570 eV", "whole_molecule": {"held_by": "1 bond between its N and the face's Ti", "shortest_distances_Å": {"its N to the face's Ti": 2.56}, "its_most_stretched_bond": "Si–N, by 3%", "bader_charge_of_the_bound_molecule_e": -0.12, "binding_energy_eV": {"r²SCAN+rVV10": -1.4, "rev-vdW-DF2": -1.1, "optB88-vdW": -1.37, "spread": "0.30 eV (21%)"}, "vibrations": "calculated", "desorption": {"log10_prefactor_per_second_at_250_C": 20.2, "log10_rate_constant_per_second": {"r²SCAN+rVV10": [4.5, 7.6, 9.6], "rev-vdW-DF2": [8.2, 10.5, 12.1], "optB88-vdW": [4.9, 7.9, 9.9], "spread": [3.7, 2.9, 2.5]}}}, "fastest_reaction_by_r²SCAN+rVV10_at_250_C": {"equation": "SiMe₂(C₂H₄CF₃)(NMe₂) → C₇H₁₅F₃NSi* + H*, by C–H scission, on the face's metal atoms", "sort": "scission of one of its C–H bonds on the face's metal atoms", "lengths_at_its_top_Å": {"C–H, parting": 1.67}, "bader_charge_of_the_gas's_atoms_at_its_end_e": -1.16, "reaction_energy_eV": {"r²SCAN+rVV10": -1.26, "rev-vdW-DF2": -0.7, "optB88-vdW": -1.07, "spread": "0.56 eV (44%)"}, "vibrations": "calculated", "log10_prefactor_per_second_at_250_C": 12.2}, "other_reactions": [{"equation": "SiMe₂(C₂H₄CF₃)(NMe₂) → C₇H₁₅F₃NSi* + H*, by C–H scission, with the H going to the face's N", "doubts": ["Some of these results are doubtful; see the notes after them."], "r²SCAN+rVV10": {"reaction_energy_eV": -0.61}, "notes_on_the_results": {"doubts": ["At 250 °C its product mostly falls back.", "On its path the molecule comes near its periodic image, so the values include that contact.", "Its reaction energy is that of a lower form of the product, to which no way was calculated."]}}, {"equation": "SiMe₂(C₂H₄CF₃)(NMe₂) → SiMe₂(C₂H₄CF₃)* + NMe₂* (one of its paths)", "r²SCAN+rVV10": {"reaction_energy_eV": -0.68}, "notes_on_the_results": {"doubts": ["At 250 °C its product mostly falls back."]}}, {"equation": "SiMe₂(C₂H₄CF₃)(NMe₂) → SiMe₂(C₂H₄CF₃)* + NMe₂* (one of its paths)", "doubts": ["Some of these results are doubtful; see the notes after them."], "r²SCAN+rVV10": {"reaction_energy_eV": -0.84}, "notes_on_the_results": {"doubts": ["At 250 °C its product mostly falls back.", "On its path the molecule comes near its periodic image, so the values include that contact."]}}]}, "SiO₂": {"whole_molecule": {"held_by": "1 hydrogen bond between its N and the face's H", "shortest_distances_Å": {"its N to the face's H": 1.52}, "its_most_stretched_bond": "Si–N, by 3%", "bader_charge_of_the_bound_molecule_e": 0.12, "binding_energy_eV": {"r²SCAN+rVV10": -1.16, "rev-vdW-DF2": -1.11, "optB88-vdW": -1.39, "HSE06-D3(BJ)": -1.23, "ωB97M-V": -1.12, "spread": "0.28 eV (24%)"}, "vibrations": "calculated", "desorption": {"log10_prefactor_per_second_at_250_C": 19.5, "log10_rate_constant_per_second": {"r²SCAN+rVV10": [6.6, 9.1, 10.8], "rev-vdW-DF2": [7.2, 9.6, 11.1], "optB88-vdW": [3.8, 6.9, 8.9], "HSE06-D3(BJ)": [5.8, 8.4, 10.2], "ωB97M-V": [7.1, 9.5, 11.1], "spread": [3.4, 2.7, 2.2]}}}, "fastest_reaction_by_r²SCAN+rVV10_at_250_C": {"equation": "O–H* + SiMe₂(C₂H₄CF₃)(NMe₂) → O–SiMe₂(C₂H₄CF₃)* + HNMe₂", "doubts": ["Some of these results are doubtful; see the notes after them."], "sort": "exchange of its NMe₂ with the face's O–H", "lengths_at_its_top_Å": {"O–H, parting": 2.17, "H–N, forming": 1.02, "Si–O, forming": 1.88}, "reaction_energy_with_the_by_product_in_the_gas_eV": {"r²SCAN+rVV10": -1.16, "rev-vdW-DF2": -1.03, "optB88-vdW": -1.25, "HSE06-D3(BJ)": -1.15, "ωB97M-V": -1.16, "spread": "0.22 eV (19%)"}, "desorption_barrier_of_the_by_product_eV": {"r²SCAN+rVV10": 0.45, "rev-vdW-DF2": 0.43, "optB88-vdW": 0.58, "HSE06-D3(BJ)": 0.48, "ωB97M-V": 0.48, "spread": "0.15 eV (33%)"}, "vibrations": "calculated", "log10_prefactor_per_second_at_250_C": 11.7, "notes_on_the_results": {"doubts": ["Its saddle is very loose, or another motion's."]}}}}, "inhibitor_layers": {"TiN(100)": {"form": "a layer of SiC₇H₁₅NF₃ from SiMe₂(C₂H₄CF₃)(NMe₂), held by C–Ti and N–Ti bonds (SiMe₂(C₂H₄CF₃)(NMe₂) → SiC₇H₁₅NF₃* + ½ H₂)", "molecules_in_the_cell": 3, "molecules_per_nm2": 1.7, "height_Å": 5.8, "bonds_to_the_face": {"C–Ti": {"for_each_molecule": 1.0, "mean_Å": 2.21}, "N–Ti": {"for_each_molecule": 1.0, "mean_Å": 2.44}}, "share_of_the_face_hidden_from_above": 0.88, "widest_opening_from_above_Å": 2.9, "widest_opening_with_one_missing_Å": 5.2, "energy_of_adding_the_first_eV": {"r²SCAN+rVV10": -1.19, "rev-vdW-DF2": -0.78, "optB88-vdW": -1.08, "spread": "0.41 eV (34%)"}, "notes_on_the_results": {"doubts": ["By r²SCAN+rVV10 this form wouldn't be taken up in 100 s at 100 Pa and then stay for a second, between 100 and 300 °C, so the layer may not form."]}}, "SiO₂": {"form": "a layer of SiC₅H₁₀F₃ from SiMe₂(C₂H₄CF₃)(NMe₂), held by Si–O bonds, in place of some of the face's H (SiMe₂(C₂H₄CF₃)(NMe₂) + H* → SiC₅H₁₀F₃* + C₂H₇N)", "molecules_in_the_cell": 3, "molecules_per_nm2": 2.1, "height_Å": 4.1, "bonds_to_the_face": {"Si–O": {"for_each_molecule": 1.0, "mean_Å": 1.67}}, "share_of_the_face_hidden_from_above": 0.83, "widest_opening_from_above_Å": 3.3, "widest_opening_with_one_missing_Å": 5.6, "face's_protons_left_in_the_cell": {"O–H": 3}, "energy_of_adding_the_first_eV": {"r²SCAN+rVV10": -1.22, "rev-vdW-DF2": -1.13, "optB88-vdW": -1.36, "HSE06-D3(BJ)": -1.28, "ωB97M-V": -1.24, "spread": "0.23 eV (19%)"}, "loss_by_heat": {"equation": "C₅H₁₀F₃OSi* + H* → C₅H₁₁F₃OSi", "reaction_energy_with_the_by_product_in_the_gas_eV": {"r²SCAN+rVV10": 2.99, "rev-vdW-DF2": 2.67, "optB88-vdW": 3.17, "HSE06-D3(BJ)": 2.9, "ωB97M-V": 3.04, "spread": "0.50 eV (17%)"}, "vibrations": "calculated", "log10_rate_per_molecule_per_second": {"r²SCAN+rVV10": [-14.8, -8.3, -3.9], "rev-vdW-DF2": [-11.1, -5.3, -1.4], "optB88-vdW": [-17.0, -10.0, -5.3], "HSE06-D3(BJ)": [-13.8, -7.5, -3.2], "ωB97M-V": [-15.5, -8.8, -4.3], "spread": [5.9, 4.7, 3.9]}, "notes_on_the_results": {"doubts": ["Its energy rises all the way to its products, with no transition state."]}}}}, "precursor_on_a_full_layer": {"TiN(100)": "It wasn't calculated, since this layer isn't shown to stay at any of these temperatures, by any of the methods.", "SiO₂": {"not_searched": ["No attack on the inhibitor was searched, since none of the usual sorts suits it and this precursor.", "The products of loss of its CO to the gas didn't keep their bonds as DFT relaxed them."], "whole_molecule": {"held_by": "no bond or hydrogen bond, going by distances", "shortest_distances_Å": {"its H to an inhibitor's F": 2.37}, "height_of_its_Ru_above_the_undisturbed_layer's_highest_heavy_atom_Å": -0.2, "bader_charge_of_the_bound_molecule_e": 0.0, "binding_energy_eV": {"r²SCAN+rVV10": -0.65, "rev-vdW-DF2": -0.54, "optB88-vdW": -0.84, "HSE06-D3(BJ)": -0.57, "ωB97M-V": -0.65, "spread": "0.30 eV (46%)"}, "vibrations": "estimated", "desorption": {"log10_prefactor_per_second_at_250_C": 17.6, "log10_rate_constant_per_second": {"r²SCAN+rVV10": [11.2, "at once"], "rev-vdW-DF2": [12.5, "at once", "at once"], "optB88-vdW": [8.9, 10.5, 11.7], "HSE06-D3(BJ)": [12.1, "at once", "at once"], "ωB97M-V": [11.2, "at once"]}}}}}, "precursor_on_a_layer_with_one_molecule_missing": {"TiN(100)": "It wasn't calculated, since this layer isn't shown to stay at any of these temperatures, by any of the methods.", "SiO₂": {"not_searched": ["No attack on the inhibitor was searched, since none of the usual sorts suits it and this precursor."], "whole_molecule": {"held_by": "no bond or hydrogen bond, going by distances", "shortest_distances_Å": {"its O to the face's Si": 3.2}, "height_of_its_Ru_above_the_undisturbed_layer's_highest_heavy_atom_Å": -2.0, "bader_charge_of_the_bound_molecule_e": 0.0, "binding_energy_eV": {"r²SCAN+rVV10": -0.66, "rev-vdW-DF2": -0.6, "optB88-vdW": -0.93, "HSE06-D3(BJ)": -0.75, "ωB97M-V": -0.75, "spread": "0.33 eV (50%)"}, "vibrations": "estimated", "desorption": {"log10_prefactor_per_second_at_250_C": 17.6, "log10_rate_constant_per_second": {"r²SCAN+rVV10": [11.0, 12.3, "at once"], "rev-vdW-DF2": [11.8, 12.9, "at once"], "optB88-vdW": [7.8, 9.7, 10.9], "HSE06-D3(BJ)": [10.0, 11.5], "ωB97M-V": [10.0, 11.4]}}}, "fastest_reaction_by_r²SCAN+rVV10_at_250_C": {"equation": "O–H* + Ru(tmm)(CO)₃ → O–Ru(CO)₃(tmm·H)*", "doubts": ["Some of these results are doubtful; see the notes after them."], "sort": "addition of the face's O–H to its tmm ligand and its Ru", "lengths_at_its_top_Å": {"O–H, parting": 1.46, "H–C, forming": 1.26, "Ru–O, forming": 2.86}, "reaction_energy_eV": {"rev-vdW-DF2": -0.44, "optB88-vdW": -0.89, "HSE06-D3(BJ)": -0.57, "ωB97M-V": -0.82}, "vibrations": "calculated and estimated", "log10_prefactor_per_second_at_250_C": 12.2, "notes_on_the_results": {"doubts": ["By r²SCAN+rVV10 at 250 °C its product mostly falls back, so its rate rests on the assumed further step, and would be higher if that is quicker."]}}, "other_reactions": [{"equation": "Ru(tmm)(CO)₃ → Ru(tmm)(CO)₂* + CO", "r²SCAN+rVV10": {"reaction_energy_with_the_by_product_in_the_gas_eV": 1.07}}]}}, "comparison": {"about": "These are calculated steps on ideal slabs, and no forecast of whether or where a film grows, even where the methods agree. A rule that we built on such steps called 22 of 50 published cases of selective deposition rightly (44%), where always saying “no selectivity” gets 25. What follows comes from the same states as the rates above. The precursor's uptake is how often an empty site gains it for at least a second. Where the bound molecule stays that long, every collision is assumed to count, less any that a calculated saddle before that state turns back. Otherwise it's the collisions times the chance of its likeliest reaction that leaves its central atom there. It has a range where a product can fall back or carry that atom off, or where the whole molecule, if it ignored its neighbours, would fill most sites but leaves within a second, as the further step that uses that state up takes a second or no time. Where r²SCAN+rVV10 has a by-product leave within that second, its calculated exit is the further step, and gives no range. By our own criterion the inhibitor stays where a lone molecule takes the layer's form within 100 s at 100 Pa, and then can't return to the gas within a second. A form that loses an H to a metal, or an acidic one to a bare metallic nitride's N or a metal's adsorbed O (whose hop to the metal is assumed), stays instead unless it's over 0.2 eV uphill in free energy, with that H adsorbed or gone as H₂ at 0.1 Pa, and always where we lack the H's energy. The layer is then taken to be complete, unless heat removes one of its molecules, or takes one over the top of a scission on a metal (other than a β hydrogen's), within a second, which may only thin it, and the precursor then has no rate. Nor has it where a form that wouldn't last crosses such a top, or loses one of two fragments other than H, sooner than it returns to the gas. Otherwise, where no form stays the surface is taken to be clean, though a few molecules may still break there, and where only another form does, whose layer wasn't calculated, the precursor has no rate. A layer is full by our own cut-off on what a further molecule gains, and a missing molecule's site is as it was before the inhibitor came. Further bonds, cross-links and reactions of a molecule's leftover ligands are left out, and only a few sorts of loss were searched. A form that has given off a by-product is assumed not to return, though on a hydroxylated oxide it might, by taking a neighbouring OH's proton.", "the_inhibitor's_fate": {"TiN(100)": {"r²SCAN+rVV10": ["reacts too slowly to stay", "reacts too slowly to stay", "reacts too slowly to stay"], "rev-vdW-DF2": ["reacts too slowly to stay", "reacts too slowly to stay", "reacts too slowly to stay"], "optB88-vdW": ["reacts too slowly to stay", "reacts too slowly to stay", "reacts too slowly to stay"]}, "SiO₂": {"r²SCAN+rVV10": ["stays", "stays", "stays"], "rev-vdW-DF2": ["stays", "stays", "stays"], "optB88-vdW": ["stays", "stays", "stays"], "HSE06-D3(BJ)": ["stays", "stays", "stays"], "ωB97M-V": ["stays", "stays", "stays"]}}, "log10_of_the_precursor's_uptake_on_TiN(100)_over_that_on_SiO₂": {"without the inhibitor": {"r²SCAN+rVV10": [7.6, "6.8 to 8.0", "3.2 to 9.5"], "rev-vdW-DF2": ["5.3 to 7.1", "2.6 to 7.3", "0.3 to 8.0"], "optB88-vdW": [4.2, "1.8 to 5.7", "-0.4 to 6.8"], "spread": [3.4, 5.0, 3.6]}}, "at_250_C": {"the inhibitor": "By r²SCAN+rVV10, on TiN(100) the inhibitor reacts too slowly to stay, and on SiO₂ it stays. On TiN(100) the inhibitor would react in about 10^3.2 s, so a longer dose or a slightly lower barrier would leave some of it. On SiO₂ one more molecule would still lower the free energy, by about 0.7 eV, so a real layer may be denser, and may block better. On SiO₂ no rate is given for the layer's loss by H₂.", "without the inhibitor": "By r²SCAN+rVV10, on TiN(100) the precursor is taken up by reacting (Ru(tmm)(CO)₃ → Ru(tmm)(CO)₂* + CO*), at about 10^3 s⁻¹, or at about 10^4 s⁻¹ if the product of another path (Ru(tmm)(CO)₃ → RuC₇H₆O₃*, with new covalent bonds), which can fall back, is used up at once. On SiO₂ the precursor is taken up by reacting (O–H* + Ru(tmm)(CO)₃ → O–Ru(CO)₃(tmm·H)*), at about 10^-4 s⁻¹. Its calculated uptake is at least tenfold faster on TiN(100) by all 3 methods."}}, "run_times": {"about": "Measured hours of all the calculations that this pair draws on, most of which other records share. A card is a GPU.", "programs": ["dft", "dft", "PET-MAD-S 1.6.0", "dft-python", "simple-dftd3 1.7"], "r²SCAN+rVV10": {"core_hours": 1917.91}, "rev-vdW-DF2": {"core_hours": 117.79}, "optB88-vdW": {"core_hours": 161.07}, "HSE06-D3(BJ)": {"core_hours": 53.83, "card_hours": 0.06}, "ωB97M-V": {"core_hours": 156.52, "card_hours": 0.14}, "searches, and other runs": {"core_hours": 696.66, "card_hours": 0.23}}}